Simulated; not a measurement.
{"formula": "CdNi2TeO6", "space_group": "R3", "property": "magnetic ordering temperature, exchange couplings and magnons", "method": {"name": "r²SCAN linear response, with a classical Monte Carlo", "program": "The DFT code and UppASD 6.0.2"}, "notes": ["The spins are turned slightly, with all the electrons free to relax, and the energy is mapped on E = −Σ J e·e over pairs of unit vectors, so a positive J favours parallel spins.", "The response leaves out the U with which the crystal was relaxed.", "The Curie–Weiss temperature is much rougher than an ordering temperature, and can have the wrong sign where couplings compete.", "A coupling's neighbours are the number of such pairs that an atom of its first site has, on average.", "With the same couplings, quantum spins S would have mean-field and Curie–Weiss temperatures (S + 1)/S times as large as these classical ones.", "An element's sites are numbered as they come in the structure.", "The values leave out spin–orbit coupling.", "The remaining notes are on the crystal's structure and ground state.", "In our tests on oxides of divalent Mn or Ni, the gap in r²SCAN with a U was mostly too narrow, by up to 1.8 eV.", "r²SCAN+U can choose the wrong magnetic order, or give one to a crystal that really has none."], "structure": {"cell": {"a": 5.247, "c": 14.23}, "sites": [["Cd", "3a", 0, 0, 0], ["Ni", "3a", 0, 0, 0.2085], ["Ni", "3a", 0, 0, 0.7198], ["Te", "3a", 0, 0, 0.5203], ["O", "9b", 0.0176, 0.3385, 0.1212], ["O", "9b", 0.0691, 0.7016, 0.2766]], "relaxed_in": "r²SCAN+U (U = 2.4 eV on Ni)", "starting_structure": "a calculated one from the Alexandria database"}, "values": {"curie_temperature_K": 104, "mean_field_temperature_K": 167, "curie_weiss_temperature_K": -178, "model_keeps_the_order": true, "magnon_bandwidth_meV": 45, "mean_spins_with_what_they_induce_μB": {"Ni1": 1.94, "Ni2": 1.94}, "chief_couplings": [{"pair": "Ni1–Ni2", "distance_Å": 3.75, "neighbours": 3, "spins": "opposed", "J_meV": -1.7}, {"pair": "Ni1–Ni2", "distance_Å": 3.95, "neighbours": 3, "spins": "opposed", "J_meV": -12.7}, {"pair": "Ni1–Ni2", "distance_Å": 6.45, "neighbours": 3, "spins": "opposed", "J_meV": -0.5}, {"pair": "Ni1–Ni1", "distance_Å": 5.25, "neighbours": 6, "spins": "parallel", "J_meV": -0.25}, {"pair": "Ni2–Ni2", "distance_Å": 5.63, "neighbours": 6, "spins": "parallel", "J_meV": -0.47}]}, "ground_state": {"method": "r²SCAN+U", "program": "dft", "energy_above_hull_meV_per_atom": 8, "magnetic_order": "ferrimagnetic"}, "notes_on_the_results": {"notes": ["In this calculation it is an insulator.", "All of one atom's couplings add up to: Ni1 +43.4, Ni2 +42.9 meV. In such a sum each counts as positive where it favours this order. The model fades them out between 7 and 14 Å, and each sum is of the faded ones, though the chief couplings are given whole. In the model, parallel spins lie 45 meV per spin above this order, with the structure held.", "In the model this order is stable against every small turn, so no spiral, canting or other order lies lower.", "The magnons are from linear spin-wave theory without anisotropy, and long waves travel at 15 km/s in the fastest direction and 11 in the slowest.", "The response is on a k-mesh of 196 points, with a smearing of 0.05 eV.", "For Cr, Mn, Fe and Ni, r²SCAN's couplings are usually too strong (judging by Alaei et al., arXiv:2504.15764). Classical spins order too low, which partly hides that in the temperature.", "The remaining notes are on the crystal's structure and ground state.", "Its opposed Ni moments are equal, as in an antiferromagnet, and it counts as ferrimagnetic only because no symmetry relates their sites."]}, "run_times": {"this_property": ["r²SCAN single point (10 atoms, 5×5×5 k-mesh, spin-polarised, light settings): 22 s on 4 vCPUs (Intel Xeon).", "r²SCAN single point with exchange couplings (10 atoms, 196 k-points, spin-polarised): 6.4 min on 4 vCPUs (Intel Xeon).", "UppASD, classical Heisenberg Monte Carlo temperature scan with the model's ground state and spin waves (2 spins and 200 couplings per cell, supercells of some thousands of spins): 1.8 min on 2 vCPUs (Intel Xeon).", "Together these used 31 vCPU-minutes."]}}